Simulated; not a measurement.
{"formula": "Sc2RuGaC", "space_group": "P4/mmm", "property": "orbital make-up of the electronic states", "method": {"name": "r²SCAN, with Löwdin's projections of the states", "program": "our DFT code", "known_error": "In our tests on 61 crystals, our DFT code and VASP agreed within 0.05 eV on a centre and 1 point on a share nine times in ten, but another choice of orbitals often changes a share by 10 to 60% of itself, and typically moves a centre by 0.1 eV, or by 0.3 for an early metal's d and 0.7 for a metal's p."}, "notes": ["Our DFT code projects the states on free atoms' orbitals, made orthogonal by Löwdin's method, and our own script averages over energy, so counts and shares are approximate.", "A shell's centre is the mean energy of the middle 80% of its filled states, over all its element's atoms, and its marks are the means around their 10% and 90% points. Its count includes its share of the bonds, so a formally empty shell has one too.", "Energies are from the Fermi level, and states are counted down to −12 eV, or −17 for Sc 3d, Ga 4s, Ga 4p and C 2p. A shell may have gaps between its marks, so its centre is a mean and needn't be a level. Weight in a distant band can pull a mark far out, and the centre too.", "Densities of states are of both spins, and are converged to about 5%, except beside narrow peaks and in dips. Those at the Fermi level are averaged over about 0.1 eV, so beside a steep edge they take in its tail.", "The rest of the states lies in shells that aren't named, such as most elements' outer s, or in no orbital, as between the atoms. Most metals' empty p shells aren't projected on, so their neighbours' counts and shares take in part of that weight.", "The d shell of Sc is wide enough to take in part of the neighbours' states, so its weight in the filled states and at the Fermi level can be too high."], "structure": {"cell": {"a": 4.512, "c": 3.889}, "sites": [["Sc", "2e", 0, 0.5, 0.5], ["Ru", "1a", 0, 0, 0], ["Ga", "1c", 0.5, 0.5, 0], ["C", "1b", 0, 0, 0.5]], "relaxed_in": "r²SCAN", "starting_structure": "a calculated one from the Alexandria database"}, "values": {"filled_shells": {"Sc 3d": {"electrons_per_atom": 1.8, "centre_eV": -2.6, "lower_mark_eV": -7.1, "upper_mark_eV": -0.5}, "Ru 4d": {"electrons_per_atom": 7.0, "centre_eV": -2.87, "lower_mark_eV": -5.6, "upper_mark_eV": -1.1}, "Ga 4s": {"electrons_per_atom": 1.3, "centre_eV": -6.78, "lower_mark_eV": -7.6, "upper_mark_eV": -3.8}, "Ga 4p": {"electrons_per_atom": 2.5, "centre_eV": -2.47, "lower_mark_eV": -4.5, "upper_mark_eV": -0.9}, "C 2p": {"electrons_per_atom": 3.3, "centre_eV": -4.17, "lower_mark_eV": -6.2, "upper_mark_eV": -1.8}}, "states_at_the_fermi_level_per_eV_per_atom": 0.48, "mean_states_per_eV_per_atom_in_ranges_from_the_fermi_level": {"−1.5 to 0 eV": 0.35, "−0.3 to 0 eV": 0.5, "0 to 0.3 eV": 0.5, "0 to 1.5 eV": 0.79}, "shares_at_the_fermi_level_percent": {"Sc 3d": 40, "Ru 4d": 32, "Ga 4p": 13, "C 2p": 7, "Ga 4s": 3, "the rest": 4}, "states_at_the_fermi_level_per_eV_per_atom_of_its_element": {"Sc 3d": 0.48, "Ru 4d": 0.77, "Ga 4s": 0.065, "Ga 4p": 0.32, "C 2p": 0.16}}, "ground_state": {"method": "r²SCAN", "program": "our DFT code", "energy_above_hull_meV_per_atom": 66, "magnetic_order": "none"}, "notes_on_the_results": {"notes": ["Within 1.5 eV of the Fermi level the density of states, per eV and atom and averaged over about 0.1 eV, is highest (1.63) at +1.30 eV. Within 1.5 eV of the Fermi level it is lowest (0.21) at −0.75 eV."]}, "run_times": {"this_property": ["Our DFT code, r²SCAN single point with density of states (5 atoms, 576 k-points, 3,825-point k-mesh for the density of states): 29 s on 4 vCPUs (AMD EPYC)."]}}